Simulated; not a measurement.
{"property": "binding energies and charge levels of a defect pair", "host": "monoclinic HfO₂", "formula": "HfO2", "space_group": "P2_1/c", "defect": "Ca on a site of Hf next to W on a site of Hf", "symbol": "Ca_Hf–W_Hf", "method": "The defects' values and the gaps are calculated by DFT, and not measured. The main ones are the hybrid HSE06's, with PBE0's and r²SCAN's beside them where those were obtained. The program is the DFT code, a plane-wave PAW code, at 420 eV, with one mean-value k-point in each supercell. In every functional the cell is held at r²SCAN's lattice, and the host's sites and the distances between them are r²SCAN's. At each charge r²SCAN relaxed many starts in the small cell (sites, bonds made or broken, spins and random moves), and the best of those in the main cell. HSE06 then relaxed the best few at the charges that might be stable, with further starts where a carrier might settle on one atom. PBE0, whose gap is wider, relaxed HSE06's lowest states again. Charged cells have Kumagai and Oba's correction (Phys. Rev. B 89, 195205), by our own code, with the static permittivity. Band edges are the perfect crystal's in the same functional, a hybrid's from a coarse mesh plus r²SCAN's change to a fine one, and they aren't shifted to the measured gap. As a check of the size, r²SCAN's lowest structures were relaxed again in the large cell. There is no spin–orbit coupling, dispersion term or vibrational energy. Each run's spin is collinear and fixed. Open shells with no net spin were tried only on dangling bonds in a covalent crystal, or where some moments had turned over by themselves. Holes on separate anions were mostly tried only with parallel spins, so their net spin is undecided.", "known_error": "Against 60 measured levels of pairs, most of them in Si and none a deep one in an oxide, this method's HSE06 missed by 0.09 eV on average and by at most 0.42, so close levels or spins may be in the wrong order, and 14 of the 60 came out metastable or at or beyond a band's edge. Against 18 measured binding energies HSE06 missed by 0.21 eV on average and by at most 0.74, nearly always binding too strongly. Other functionals' values weren't checked against measurements. Levels in wide-gap oxides and nitrides are probably less sure, since they move with the share of exact exchange. The large cell moved about 95% of r²SCAN's levels and bindings by 0.09 eV or less, though it tends to move a layered host's further. Searching 61 defects again, with three times the random moves, found a lower state in HSE06 for 5 of them, by 0.2 to 0.5 eV, and at 7 of 183 stable charges.", "definitions": "The two parts are nearest neighbours of their kinds of site, and an interstitial lies beside its partner or on an atom beside it. A binding energy is the separate parts' energy less the pair's, so it's positive where they attract. At a fixed charge the parts share it in the cheapest way that their counted states allow, which may leave a hole (h⁺) or an electron (e⁻) to the crystal. At a given Fermi level each has its own stable charge, and electrons come and go at that level. A neutral defect is the lowest of its neutral state and its charged ones with their carriers given to the crystal, at the band's edge or self-trapped. Each charge has the lowest sites, shape and spin that were found for it, so a level may join states on unlike sites. Levels are thermodynamic. Stable charges, structures and unlabelled values are HSE06's. A level at or just beyond an edge is of a localised state, and may lie inside the real gap, above all where HSE06's is too narrow. Another functional's values are for the same charges, from its own valence band, and may lie outside its own gap. They're left out where no such state was obtained in it, or its lowest isn't counted. A state isn't counted if a carrier has over 30% of its weight spread on the far half of the atoms, so shallow, hydrogen-like levels are missing, and such a donor or acceptor shows as charged across the gap. Nor is one in which the host breaks down at an extreme charge, by joining its anions with more holes than the parts bring or by further atoms leaving their sites, though most that have a milder charge's shape do count, as do most pairs with v_O at +2. Such states weren't searched in full. A state's energy is its cell's less the perfect cell's, with its electrons exchanged at the valence band's top and no reservoir for its atoms. Its nearest atoms are in Å from its middle. An atom's moment is the spin in its share of the cell, which can be a neighbour's dangling bond's. A small v is a vacancy.", "notes_with_values_in_HSE06_unless_they_name_another_method": ["Some of these results are doubtful; see the notes after them."], "band_gap_eV": {"HSE06": 5.69, "PBE0": 6.45, "r2SCAN": 4.59}, "binding_energies": {"at_fixed_charge": [{"reaction": "Ca_Hf(0) + W_Hf(+2) + h⁺ → Ca_Hf–W_Hf(+3)", "doubt": "Undecided, since in HSE06 it would move by -0.6 eV with the rearranged states that aren't counted.", "binding_eV": {"HSE06": 0.38}}, {"reaction": "Ca_Hf(0) + W_Hf(+2) → Ca_Hf–W_Hf(+2)", "binding_eV": {"HSE06": 0.27, "PBE0": 0.26, "r2SCAN": 0.2, "r2SCAN_in_the_large_cell": 0.19}}, {"reaction": "Ca_Hf(-2) + W_Hf(+2) → Ca_Hf–W_Hf(0)", "binding_eV": {"HSE06": 1.21, "PBE0": 1.22, "r2SCAN": 1.16, "r2SCAN_in_the_large_cell": 1.15}}, {"reaction": "Ca_Hf(-2) + W_Hf(+1) → Ca_Hf–W_Hf(-1)", "binding_eV": {"HSE06": 0.68, "PBE0": 0.68, "r2SCAN": 0.66, "r2SCAN_in_the_large_cell": 0.66}}, {"reaction": "Ca_Hf(-2) + W_Hf(0) → Ca_Hf–W_Hf(-2)", "binding_eV": {"HSE06": 0.16, "PBE0": 0.16, "r2SCAN": 0.17, "r2SCAN_in_the_large_cell": 0.16}}, {"reaction": "Ca_Hf(-2) + W_Hf(-1) → Ca_Hf–W_Hf(-3)", "binding_eV": {"HSE06": -0.32, "PBE0": -0.32, "r2SCAN": -0.29, "r2SCAN_in_the_large_cell": -0.31}}], "by_fermi_level_in_HSE06": [{"fermi_level": "the host's own trapped hole's", "reaction": "Ca_Hf(0) + W_Hf(+2) → Ca_Hf–W_Hf(+3) + e⁻", "doubt": "Undecided, since in HSE06 it would move by -1.0 eV with the rearranged states that aren't counted.", "binding_eV": {"HSE06": 0.38}}, {"fermi_level": "mid-gap", "reaction": "Ca_Hf(-2) + W_Hf(+1) → Ca_Hf–W_Hf(0) + e⁻", "binding_eV": {"HSE06": 1.16}}, {"fermi_level": "the conduction band's bottom", "reaction": "Ca_Hf(-2) + W_Hf(-3) → Ca_Hf–W_Hf(-3) + 2 e⁻", "binding_eV": {"HSE06": -0.62}}], "between_neutral_defects_in_HSE06": {"binding_eV": {"HSE06": 5.03}, "with_their_carriers_in_the_crystal": []}, "further_apart_in_r2SCAN": {"charge": 0, "about": "Some pairings beyond nearest neighbours, on the nearest pair's kinds of site, each relaxed once at its spin, with no search. A negative energy means that it's bound more strongly.", "pairings": [{"sites_apart_Å": 4.54, "energy_above_the_nearest_pair_eV": {"r2SCAN": 0.56}}]}}, "stable_charges_in_HSE06": [3, 2, 0, -1, -2, -3], "charge_transition_levels": [{"transition": "(+3/+2)", "above_valence_band_eV": {"HSE06": 0.22, "PBE0": 0.6, "r2SCAN": -0.3, "r2SCAN_in_the_large_cell": -0.29}, "below_conduction_band_in_HSE06_eV": 5.47}, {"transition": "(+2/0)", "above_valence_band_eV": {"HSE06": 0.75, "PBE0": 1.13, "r2SCAN": -0.08, "r2SCAN_in_the_large_cell": -0.07}, "below_conduction_band_in_HSE06_eV": 4.94}, {"transition": "(0/-1)", "above_valence_band_eV": {"HSE06": 3.32, "PBE0": 3.7, "r2SCAN": 2.73, "r2SCAN_in_the_large_cell": 2.72}, "below_conduction_band_in_HSE06_eV": 2.36}, {"transition": "(-1/-2)", "above_valence_band_eV": {"HSE06": 3.98, "PBE0": 4.37, "r2SCAN": 3.29, "r2SCAN_in_the_large_cell": 3.3}, "below_conduction_band_in_HSE06_eV": 1.71}, {"transition": "(-2/-3)", "above_valence_band_eV": {"HSE06": 5.39, "PBE0": 5.79, "r2SCAN": 4.67, "r2SCAN_in_the_large_cell": 4.67}, "below_conduction_band_in_HSE06_eV": 0.3}], "levels_of_metastable_charges_between": [{"transition": "(+2/+1)", "above_valence_band_eV": {"HSE06": 0.97, "r2SCAN": -0.07}, "below_conduction_band_in_HSE06_eV": 4.72}, {"transition": "(+1/0)", "above_valence_band_eV": {"HSE06": 0.52, "r2SCAN": -0.09}, "below_conduction_band_in_HSE06_eV": 5.17}], "parts_alone": {"Ca_Hf": {"stable_charges_in_HSE06": [0, -2], "charge_transition_levels": [{"transition": "(0/-2)", "above_valence_band_eV": {"HSE06": 1.22, "PBE0": 1.6, "r2SCAN": 0.4, "r2SCAN_in_the_large_cell": 0.41}, "below_conduction_band_in_HSE06_eV": 4.47}], "levels_of_metastable_charges_between": [{"transition": "(0/-1)", "above_valence_band_eV": {"HSE06": 1.55, "PBE0": 1.93, "r2SCAN": 0.52, "r2SCAN_in_the_large_cell": 0.55}, "below_conduction_band_in_HSE06_eV": 4.13}, {"transition": "(-1/-2)", "above_valence_band_eV": {"HSE06": 0.89, "PBE0": 1.27, "r2SCAN": 0.27, "r2SCAN_in_the_large_cell": 0.26}, "below_conduction_band_in_HSE06_eV": 4.8}]}, "W_Hf": {"stable_charges_in_HSE06": [2, 1, 0, -1, -3], "charge_transition_levels": [{"transition": "(+2/+1)", "above_valence_band_eV": {"HSE06": 2.79, "PBE0": 3.16, "r2SCAN": 2.22, "r2SCAN_in_the_large_cell": 2.22}, "below_conduction_band_in_HSE06_eV": 2.9}, {"transition": "(+1/0)", "above_valence_band_eV": {"HSE06": 3.46, "PBE0": 3.85, "r2SCAN": 2.8, "r2SCAN_in_the_large_cell": 2.8}, "below_conduction_band_in_HSE06_eV": 2.22}, {"transition": "(0/-1)", "above_valence_band_eV": {"HSE06": 4.91, "PBE0": 5.31, "r2SCAN": 4.21, "r2SCAN_in_the_large_cell": 4.21}, "below_conduction_band_in_HSE06_eV": 0.78}, {"transition": "(-1/-3)", "above_valence_band_eV": {"HSE06": 5.53, "PBE0": 5.93, "r2SCAN": 4.78, "r2SCAN_in_the_large_cell": 4.81}, "below_conduction_band_in_HSE06_eV": 0.15}], "levels_of_metastable_charges_between": [{"transition": "(-2/-3)", "above_valence_band_eV": {"HSE06": 5.29, "PBE0": 5.68, "r2SCAN": 4.73, "r2SCAN_in_the_large_cell": 4.78}, "below_conduction_band_in_HSE06_eV": 0.4}]}}, "states": [{"method": "HSE06", "charge": 3, "stable_for_fermi_levels_eV": [0.0, 0.22], "net_spin_μB": 1, "structure": "One Ca lies on a 7-fold site of Hf, with 7 O at 2.22 to 2.37 Å. One W lies on a 7-fold site of Hf, with 7 O at 1.80 to 2.18 Å. Those two atoms are 3.42 Å apart. Of the host's other atoms, these have drawn together: O–O from 2.79 to 1.45 Å. Of the host's other atoms, these have drawn apart: O–Hf from 2.14 to 3.03 Å. Its largest moments, in μB, are 0.79 on O.", "energy_eV": {"HSE06": 19246.259}, "of_which_Kumagai_Oba_correction_eV": 0.099, "nearest_atoms": ["Ca 0.15 -1.08 -1.31", "W -0.15 1.08 1.31", "O 1.02 -0.13 0.67", "O 1.39 2.22 1.62", "O -0.69 2.52 0.03", "O -1.60 0.04 2.26", "O 0.55 0.50 3.12", "O -1.34 0.22 -0.12", "O -1.18 2.59 2.51", "O -0.45 -2.61 -2.81", "O 1.97 -2.26 -0.84", "O -0.91 -2.67 -0.05", "O 1.80 0.07 -2.44", "O -0.90 0.12 -2.99", "O 1.90 -0.35 -3.82"]}, {"method": "HSE06", "charge": 2, "stable_for_fermi_levels_eV": [0.22, 0.75], "net_spin_μB": 0, "structure": "One Ca lies on a 7-fold site of Hf, with 7 O at 2.18 to 2.38 Å. One W lies on a 7-fold site of Hf, with 7 O at 1.80 to 2.20 Å. Those two atoms are 3.46 Å apart. Of the host's other atoms, these have drawn together: O–O from 2.79 to 1.45 Å. Of the host's other atoms, these have drawn apart: O–Hf from 2.14 to 3.06 Å.", "energy_eV": {"HSE06": 19246.48}, "of_which_Kumagai_Oba_correction_eV": -0.086, "nearest_atoms": ["Ca 0.19 -1.11 -1.31", "W -0.19 1.11 1.31", "O 0.98 -0.10 0.68", "O 1.34 2.25 1.62", "O -0.74 2.54 0.03", "O -1.65 0.08 2.25", "O 0.50 0.53 3.13", "O -1.37 0.23 -0.13", "O 2.05 -2.17 -0.87", "O -1.22 2.63 2.51", "O -0.50 -2.59 -2.82", "O 1.73 0.19 -2.43", "O -0.96 -2.64 -0.04", "O -0.95 0.14 -2.98", "O 1.84 -0.32 -3.78"], "next_state_found": {"method": "HSE06", "higher_by_eV": {"HSE06": 0.19}, "net_spin_μB": 0, "structure": "One Ca lies on a 7-fold site of Hf, with 7 O at 2.17 to 2.58 Å. One W lies on a 7-fold site of Hf, with 7 O at 1.80 to 2.18 Å. Those two atoms are 3.41 Å apart. Of the host's other atoms, these have drawn together: O–O from 2.83 to 1.46 Å."}}, {"method": "HSE06", "charge": 1, "stable_for_fermi_levels_eV": null, "net_spin_μB": 1, "structure": "One Ca lies on a 7-fold site of Hf, with 7 O at 2.22 to 2.43 Å. One W lies on a 7-fold site of Hf, with 7 O at 1.81 to 2.29 Å. Those two atoms are 3.31 Å apart. Its largest moments, in μB, are 0.84 on O.", "energy_eV": {"HSE06": 19247.451}, "of_which_Kumagai_Oba_correction_eV": -0.111}, {"method": "HSE06", "charge": 0, "stable_for_fermi_levels_eV": [0.75, 3.32], "net_spin_μB": 0, "structure": "One Ca lies on a 7-fold site of Hf, with 7 O at 2.19 to 2.43 Å. One W lies on a 7-fold site of Hf, with 7 O at 1.80 to 2.24 Å. Those two atoms are 3.30 Å apart.", "energy_eV": {"HSE06": 19247.971}, "of_which_Kumagai_Oba_correction_eV": 0, "nearest_atoms": ["Ca -1.21 0.21 -1.11", "W 1.21 -0.21 1.11", "O -0.24 0.87 1.02", "O 0.13 -1.59 1.76", "O 0.72 -0.78 -0.62", "O 1.91 1.20 2.42", "O 2.85 -1.21 0.25", "O 2.31 -1.17 2.69", "O -0.03 1.91 -1.81", "O 2.30 1.34 -0.07", "O -1.95 -1.30 -2.59", "O -2.79 1.45 0.03", "O -2.37 -1.37 0.17", "O -2.43 1.38 -2.79"], "next_state_found": {"method": "HSE06", "higher_by_eV": {"HSE06": 0.07}, "net_spin_μB": 0, "structure": "One Ca lies on a 7-fold site of Hf, with 7 O at 2.18 to 2.39 Å. One W lies on a 7-fold site of Hf, with 7 O at 1.79 to 2.19 Å. Those two atoms are 3.44 Å apart."}}, {"method": "HSE06", "charge": -1, "stable_for_fermi_levels_eV": [3.32, 3.98], "net_spin_μB": 1, "structure": "One Ca lies on a 7-fold site of Hf, with 7 O at 2.19 to 2.41 Å. One W lies on a 7-fold site of Hf, with 7 O at 1.90 to 2.22 Å. Those two atoms are 3.28 Å apart. Its largest moments, in μB, are 0.73 on W.", "energy_eV": {"HSE06": 19251.294}, "of_which_Kumagai_Oba_correction_eV": 0.286, "nearest_atoms": ["Ca 1.22 -0.21 1.08", "W -1.22 0.21 -1.08", "O 0.31 -0.91 -1.00", "O -0.70 0.81 0.65", "O -0.10 1.62 -1.80", "O -1.86 -1.27 -2.48", "O -2.87 1.26 -0.18", "O -2.32 1.17 -2.68", "O 0.04 -1.90 1.82", "O -2.30 -1.34 0.07", "O 1.96 1.30 2.59", "O 2.84 -1.44 -0.01", "O 2.40 1.38 -0.17", "O 2.44 -1.38 2.80"], "next_state_found": {"method": "HSE06", "higher_by_eV": {"HSE06": 0.03}, "net_spin_μB": 1, "structure": "One Ca lies on a 7-fold site of Hf, with 7 O at 2.18 to 2.37 Å. One W lies on a 7-fold site of Hf, with 7 O at 1.81 to 2.24 Å. Those two atoms are 3.96 Å apart. Its largest moments, in μB, are 0.75 on W."}}, {"method": "HSE06", "charge": -2, "stable_for_fermi_levels_eV": [3.98, 5.39], "net_spin_μB": 2, "structure": "One Ca lies on a 7-fold site of Hf, with 7 O at 2.19 to 2.42 Å. One W lies on a 7-fold site of Hf, with 7 O at 1.97 to 2.21 Å. Those two atoms are 3.29 Å apart. Its largest moments, in μB, are 1.46 on W.", "energy_eV": {"HSE06": 19255.273}, "of_which_Kumagai_Oba_correction_eV": 0.755, "nearest_atoms": ["Ca -1.24 0.19 -1.07", "W 1.24 -0.19 1.07", "O -0.39 0.91 0.99", "O 0.62 -0.90 -0.66", "O 0.03 -1.69 1.83", "O 1.87 1.30 2.54", "O 2.29 1.36 -0.08", "O 2.33 -1.19 2.68", "O -0.05 1.88 -1.83", "O 2.90 -1.30 0.13", "O -1.99 -1.32 -2.59", "O -2.90 1.43 0.00", "O -2.45 -1.40 0.17", "O -2.46 1.36 -2.80"], "next_state_found": {"method": "HSE06", "higher_by_eV": {"HSE06": 0.16}, "net_spin_μB": 2, "structure": "One Ca lies on a 7-fold site of Hf, with 7 O at 2.20 to 2.40 Å. One W lies on a 7-fold site of Hf, with 7 O at 2.03 to 2.21 Å. Those two atoms are 3.40 Å apart. Its largest moments, in μB, are 1.49 on W."}}, {"method": "HSE06", "charge": -3, "stable_for_fermi_levels_eV": [5.39, 5.69], "net_spin_μB": 3, "structure": "One Ca lies on a 7-fold site of Hf, with 7 O at 2.19 to 2.40 Å. One W lies on a 7-fold site of Hf, with 7 O at 1.99 to 2.72 Å. Those two atoms are 3.14 Å apart. Its largest moments, in μB, are 2.19 on W, 0.12 on O and 0.11 on O.", "energy_eV": {"HSE06": 19260.659}, "of_which_Kumagai_Oba_correction_eV": 1.394, "nearest_atoms": ["Ca -1.21 0.15 -0.99", "W 1.21 -0.15 0.99", "O -0.48 0.90 1.06", "O 0.61 -1.02 -0.71", "O 0.12 -1.73 1.90", "O 2.37 1.35 -0.04", "O 0.01 1.81 -1.77", "O 1.94 1.21 2.63", "O 2.95 -1.36 0.20", "O -1.93 -1.40 -2.52", "O -2.39 -1.46 0.25", "O -2.92 1.39 0.08", "O -2.41 1.30 -2.72", "O 2.55 -1.43 2.99"], "next_state_found": {"method": "HSE06", "higher_by_eV": {"HSE06": 0.23}, "net_spin_μB": 1, "structure": "One Ca lies on a 7-fold site of Hf, with 7 O at 2.19 to 2.45 Å. One W lies on a 7-fold site of Hf, with 7 O at 1.96 to 2.28 Å. Those two atoms are 3.30 Å apart. Its largest moments, in μB, are 0.78 on W."}}, {"method": "HSE06", "charge": -4, "stable_for_fermi_levels_eV": null, "net_spin_μB": 2, "structure": "One Ca lies on a 7-fold site of Hf, with 7 O at 2.22 to 2.42 Å. One W lies 0.49 Å from a 7-fold site of Hf, with 6 O at 2.01 to 2.49 Å. Those two atoms are 3.09 Å apart. Its largest moments, in μB, are 1.51 on W and 0.11 on O.", "energy_eV": {"HSE06": 19266.826}, "of_which_Kumagai_Oba_correction_eV": 2.173}, {"method": "HSE06", "charge": -5, "stable_for_fermi_levels_eV": null, "net_spin_μB": 1, "structure": "One W lies 0.65 Å from a 7-fold site of Hf, with 6 O at 2.02 to 2.42 Å and 1 Hf at 2.64 Å. One Ca lies on a 7-fold site of Hf, with 7 O at 2.20 to 2.41 Å. Those two atoms are 3.53 Å apart. Its largest moments, in μB, are 0.81 on W.", "energy_eV": {"HSE06": 19272.726}, "of_which_Kumagai_Oba_correction_eV": 3.161}, {"method": "HSE06", "charge": -6, "stable_for_fermi_levels_eV": null, "net_spin_μB": 0, "structure": "One W lies 0.78 Å from a 7-fold site of Hf, with 6 O at 2.02 to 2.64 Å and 1 Hf at 2.58 Å. One Ca lies on a 7-fold site of Hf, with 7 O at 2.21 to 2.41 Å. Those two atoms are 3.47 Å apart.", "energy_eV": {"HSE06": 19279.202}, "of_which_Kumagai_Oba_correction_eV": 4.298}], "search": {"charges_tried": [-6, -5, -4, -3, -2, -1, 0, 1, 2, 3], "r2SCAN_relaxations_in_the_small_cell": 570, "r2SCAN_relaxations_in_the_main_cell": 68, "HSE06_relaxations": 45}, "host_crystal": {"lattice": "relaxed in r²SCAN", "primitive_cell_Å": ["5.1140 0.0000 -0.0063", "0.0000 5.1815 0.0000", "-0.8642 0.0000 5.2243"], "atoms_Å": ["Hf 0.8923 0.2168 1.5230", "Hf 3.3574 4.9648 3.6950", "Hf 3.7896 2.8075 1.0828", "Hf 0.4602 2.3740 4.1351", "O -0.1845 3.8465 2.7241", "O 4.4343 1.3350 2.4938", "O 4.0022 1.2557 5.1060", "O 0.2476 3.9258 0.1120", "O 1.6318 0.8613 3.4243", "O 2.6180 4.3202 1.7937", "O 2.1859 3.4521 4.4058", "O 2.0639 1.7294 0.8121"], "static_permittivity_in_r2SCAN_xx_yy_zz": [19.8, 18.3, 15.0], "supercells": {"small": {"atoms": 96, "nearest_image_Å": 10.6}, "main": {"atoms": 144, "nearest_image_Å": 12.4, "matrix": [[-1, 2, -1], [1, 2, 1], [2, -1, -1]], "k_point": [0.23, -0.23, -0.208]}, "large": {"atoms": 288, "nearest_image_Å": 15.9}}}, "notes_on_the_results": {"notes_with_values_in_HSE06_unless_they_name_another_method": ["Ca_Hf–W_Hf(+3) has more bonds between the host's anions than at 0, so its further holes may be held by the rearranged host as much as by the defect.", "Ca_Hf–W_Hf(+2) has more bonds between the host's anions than at 0, so its further holes may be held by the rearranged host as much as by the defect.", "Ca_Hf(0) has more of the host's atoms off their sites than at -2, so its further carriers may be held by the rearranged host as much as by the defect.", "Ca_Hf(+1) has a state in which atoms of the host have joined or left their sites to take the further holes, which isn't counted. It would lie under the less positive charges for a Fermi level below 0.74 eV.", "Ca_Hf(+2) has a state in which atoms of the host have joined or left their sites to take the further holes, which isn't counted. It would lie under the less positive charges for a Fermi level below 0.63 eV.", "W_Hf(-3) has more electrons than such parts usually hold, near the conduction band, so some may be the host's own.", "W_Hf(-4) has a state in which atoms of the host have left their sites, which isn't counted, whether the host or a guest holds the further electrons. It would lie under the more positive charges for a Fermi level above 5.49 eV.", "In HSE06 the host traps a hole by itself, 0.10 eV from the band's edge, so a further one that a defect holds no more than 0.05 eV deeper isn't counted."]}, "run_times": ["search of many r²SCAN relaxations, four at a time, in the small cell, 14 runs (96 atoms): 1,890 to 4,515 s each on 16 vCPUs (AMD EPYC).", "r²SCAN relaxation, in the main cell, 70 runs: 79 to 543 s each on 8 vCPUs (AMD EPYC).", "HSE06 band edges, in the primitive cell (12 atoms): 17 s on 32 vCPUs (AMD EPYC).", "r²SCAN band edges, in the primitive cell, 2 runs (12 atoms): 8 to 42 s each on 32 vCPUs (AMD EPYC).", "HSE06 relaxation, in the main cell, 46 runs: 7 to 30 s each on one H100.", "r²SCAN relaxation, in the large cell: 94 s on 32 vCPUs (AMD EPYC).", "r²SCAN relaxation, in the large cell, 6 runs: 8 to 16 s each on one H100.", "PBE0 relaxation, in the main cell, 7 runs: 7 to 13 s each on one H100.", "PBE0 band edges, in the primitive cell (12 atoms): 15 s on 32 vCPUs (AMD EPYC)."]}